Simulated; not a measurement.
{"formula": "YZrF7", "space_group": "P2_1", "property": "effective masses", "method": {"name": "r²SCAN without spin–orbit coupling or phonons, as the bare bands' conductivity masses, averaged over each edge's carriers at 300 K", "program": "The DFT code and BoltzTraP2 26.3.1"}, "notes": ["A carrier's mass is the harmonic mean over directions.", "The distance to the next band is the least at one k-point, among the states within 0.1 eV of the edge.", "A density-of-states mass gives the effective density of states at 300 K, and can lie under the conductivity mass where a band isn't parabolic.", "Values are capped at 50 mₑ. A heavier mass is only rough, and the interpolation's noise can make it far too light.", "Coordinates of k are in the reciprocal axes of the conventional cell.", "The remaining notes are on the crystal's structure and ground state.", "The gap of a halide in r²SCAN is typically 25 to 35% too narrow, by our tests."], "caution": "Some of these results are doubtful; see the notes after them.", "values": {"electron_mass_mₑ": 3.5, "electron_masses_by_direction_mₑ": {"along b": 2.3, "along a": 2.4, "normal to the ab plane": "over 50"}, "electron_density_of_states_mass_mₑ": 4.6, "effective_density_of_conduction_states_at_300_K_per_cm3": 2.5e+20, "conduction_bottom_at": "Γ", "distance_to_the_next_conduction_band_eV": 0.01, "hole_mass_mₑ": 20, "hole_masses_by_direction_mₑ": {"along b": 7.0, "at 14° from [10−1]": "over 50", "at 4° from [101]": "over 50"}, "hole_density_of_states_mass_mₑ": 16, "effective_density_of_valence_states_at_300_K_per_cm3": 1.7e+21, "valence_top_at": "zone-boundary point k = (0.5, 0, −0.5)", "distance_to_the_next_valence_band_eV": 0.0}, "structure": {"cell": {"a": 6.038, "b": 5.767, "c": 8.218, "beta": 103.09}, "sites": [["Y", "2a", 0.1521, 0, 0.1869], ["Zr", "2a", 0.316, 0.9925, 0.7258], ["F", "2a", 0.0378, 0.2933, 0.0179], ["F", "2a", 0.0686, 0.2314, 0.7087], ["F", "2a", 0.1004, 0.721, 0.7095], ["F", "2a", 0.2657, -0.0017, 0.4759], ["F", "2a", 0.3626, 0.9909, 0.9755], ["F", "2a", 0.4375, 0.2535, 0.265], ["F", "2a", 0.4311, 0.7294, 0.2541]], "relaxed_in": "r²SCAN", "starting_structure": "a calculated one from the Materials Project"}, "ground_state": {"method": "r²SCAN", "program": "dft", "energy_above_hull_meV_per_atom": 19, "magnetic_order": "none"}, "notes_on_the_results": {"notes": ["Electrons, whose edge lies at Γ: 2.30 mₑ along b, 2.44 along a and 67 normal to the ab plane, with a harmonic mean of 3.49. Their density-of-states mass, with all bands and valleys, is 4.61 mₑ. At the edge's own wavevector, the next band lies 0.06 eV higher. Among the states within 0.1 eV of the edge, that vertical distance falls to about 0.01 eV.", "Holes, whose edge lies at the zone-boundary point k = (0.5, 0, −0.5): 6.95 mₑ along b, 140 at 14° from [10−1] and 590 at 4° from [101], with a harmonic mean of 19.6. Their density-of-states mass, with all bands and valleys, is 16.4 mₑ. At the edge's own wavevector, the next band lies 0.15 eV lower. Among the states within 0.1 eV of the edge, that vertical distance falls to zero.", "The remaining notes are on the crystal's structure and ground state.", "Another structure of this formula, one built by analogy in space group P2_1/c, lies 5 meV per atom below the crystal."], "on_the_method": {"known_error": "We have no test on bands as narrow as its electrons' and holes', whose masses depend strongly on the functional, and whose real carriers often hop as small polarons."}}, "run_times": {"this_property": ["r²SCAN single point with band energies, 4 runs (18 atoms, 36 k-points): from 11 s (bands at 63 k-points) to 43 s (bands at 320 k-points) on 16 vCPUs (AMD EPYC), summing to 1.9 min.", "r²SCAN single point with band energies (18 atoms, 36 k-points, bands at 1 k-point): 14 s on 4 vCPUs (AMD EPYC).", "BoltzTraP2, band interpolation and Boltzmann transport (18 atoms, 10 bands, 278 irreducible k-points): 5 s on 4 vCPUs (Intel Xeon).", "Together these used 31 vCPU-minutes."]}}